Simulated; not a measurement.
{"formula": "K2Al2Si3O10", "space_group": "Fdd2", "property": "Pockels effect", "method": {"name": "r²SCAN perturbation theory for χ⁽²⁾, the Raman tensors, the Born charges and the vibrations at Γ, in a clamped cell at 0 K and at low optical frequency", "program": "The DFT code, with our own scripts for combining those by Veithen, Gonze and Ghosez's formula", "known_error": "The error of these figures isn't known, since our tests against measurement counted no such run."}, "notes": ["The remaining notes are on the crystal's structure and ground state.", "The gap in r²SCAN is typically 20 to 30% too narrow, by our tests."], "caution": "Some of these results are doubtful; see the notes after them.", "values": {"largest_r_pm_per_V": null, "largest_n3r_pm_per_V": null, "largest_n3r_over_the_permittivity_along_the_field_pm_per_V": null}, "structure": {"cell": {"a": 16.891, "b": 18.171, "c": 6.496}, "sites": [["K", "16b", 0.0504, 0.1836, 0], ["Al", "16b", 0.035, 0.0977, 0.4847], ["Si", "8a", 0, 0, 0.8671], ["Si", "16b", 0.1063, 0.4716, 0.7427], ["O", "16b", 0.0422, 0.0637, 0.7353], ["O", "16b", 0.0524, 0.1936, 0.476], ["O", "16b", 0.0613, 0.4193, 0.9046], ["O", "16b", 0.0671, 0.4613, 0.5121], ["O", "16b", 0.1015, 0.057, 0.3095]], "relaxed_in": "r²SCAN", "starting_structure": "a calculated one from the Materials Project"}, "ground_state": {"method": "r²SCAN", "program": "dft", "energy_above_hull_meV_per_atom": 23, "magnetic_order": "none"}, "notes_on_the_results": {"notes": ["This run failed a check, so its figures are only in these notes, as calculated, and aren't given as values. The polar vibrations' springs are so weak, above all that of the one at 44 cm⁻¹, that an error of 0.06 eV/Å² in the force constants could change the result by more than a quarter. That vibration's kinetic energy is 93% K.", "The electrons' response keeps r²SCAN's own gap, which is about 5.5 eV on its k-mesh, though a mesh can miss the band edges. The cell is clamped, as above its acoustic resonances, so the part that a piezoelectric strain adds is left out.", "r in pm/V, with its electrons' and its ions' parts in brackets, and x, y and z along a, b and c: r₃₃ = +2.39 (+0.11, +2.28), r₅₁ = +1.03 (−0.05, +1.08), r₁₃ = +0.99 (−0.05, +1.04), r₂₃ = −0.65 (−0.01, −0.64), r₄₂ = +0.02 (−0.01, +0.03), and symmetry gives the rest.", "The largest coefficient for any polarisation of the light and direction of the field is 2.39 pm/V, for light polarised along c and a field along c. The clamped permittivity along that field is 9.11.", "Of that coefficient, taken as positive, the electrons give +0.11 pm/V and the ions +2.28. The ions' largest part comes from the vibration at 44 cm⁻¹ (+2.42 pm/V, with its kinetic energy 93% on K). An assumed error of 0.06 eV/Å² in the force constants could change the largest r by about 0.60 pm/V.", "The electrons' refractive index n at low frequency is 1.507 for light polarised along a, 1.512 along b and 1.522 along c. A field E changes the refractive index n by −n³rE/2.", "The product n³r reaches 8.42 pm/V, for about the same light and field as r.", "The ratio of n³r to the clamped permittivity along the field reaches 0.92 pm/V, for about the same light and field as r."]}, "run_times": {"this_property": ["r²SCAN DFPT Raman tensors and χ⁽²⁾ with their ground state (34 atoms, 3×3×3 k-mesh, further k-points of its own for the field's response): 58 s on 16 vCPUs (AMD EPYC).", "r²SCAN DFPT Γ-point phonons, permittivity and Born charges with their ground state (34 atoms, 24 k-points, further k-points of its own for the field's response): 94 s on 16 vCPUs (AMD EPYC).", "Together these used 41 vCPU-minutes."]}}